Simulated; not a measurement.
{"formula": "Ca2CuO3", "space_group": "Immm", "property": "relaxed structure and ground state", "method": {"name": "LAK", "program": "VASP 6.6.1", "in_general": "The crystal is relaxed with density functional theory in VASP, a plane-wave PAW code, using LAK, a meta-GGA functional, with spin. DFT starts from a learned potential's guess (PET-MAD or PET-OMat) where that lies near the starting structure, and from the starting structure too where the guess goes far. A few collinear magnetic orders are tried wherever a moment survives, and the relaxation keeps the starting symmetry unless such an order lowers it. All this is at 0 K, for perfectly ordered crystals, without zero-point energy, spin–orbit coupling, a Hubbard U or long-range dispersion forces. VASP gives the energies, forces and stresses, and our own optimiser moves the atoms and the cell, with the stress corrected for the finite cutoff."}, "structure": {"cell": {"a": 3.271, "b": 3.804, "c": 12.281}, "sites": [["Ca", "4i", 0, 0, 0.3496], ["Cu", "2a", 0, 0, 0], ["O", "2d", 0.5, 0, 0.5], ["O", "4i", 0, 0, 0.161]], "relaxed_in": "LAK", "starting_structure": "a measured one from the Crystallography Open Database", "before_relaxation": {"space_group": "Immm", "cell": {"a": 3.259, "b": 3.779, "c": 12.239}, "sites": [["Ca", "4i", 0, 0, 0.35], ["Cu", "2a", 0, 0, 0], ["O", "2d", 0.5, 0, 0.5], ["O", "4i", 0, 0, 0.16]]}}, "values": {"volume_Å3_per_atom": 12.73, "density_g_per_cm3": 4.17, "formation_energy_eV_per_atom": -2.448, "band_gap_eV": 1.55, "least_direct_gap_eV": 1.74, "magnetic_order": "antiferromagnetic", "net_spin_moment_μB_per_formula_unit": 0.0, "largest_atomic_spin_moment_μB": 0.56}, "measured": ["Measured at an unlisted temperature: a = 3.259 Å, b = 3.779 Å and c = 12.239 Å (Teske and Müller-Buschbaum, Zeitschrift für anorganische und allgemeine Chemie, 1971; COD 2002257). The relaxed volume is 1.4% larger. In the measured cell, the relaxed fractional coordinates put every atom within 0.02 Å of its measured place."], "notes_on_the_results": {"notes": ["Relaxed Ca₂CuO₃: space group Immm, 6 atoms in the primitive cell, 12.73 Å³ per atom, 4.17 g/cm³", "Neighbours: Ca has 7 O (1 at 2.32, 2 at 2.47 and 4 at 2.51 Å). Cu has 4 O (2 at 1.90 and 2 at 1.98 Å) [CuO₄ square]. O1 has 2 Cu at 1.90 Å (180° apart) and 4 Ca at 2.47 Å. O2 has 1 Cu at 1.98 Å and 5 Ca (1 at 2.32 and 4 at 2.51 Å). The shortest Ca–Cu distance is 3.12 Å, Ca–Ca 3.27 Å and Cu–Cu 3.27 Å.", "Formation energy: −2.448 eV per atom, from fcc Ca (space group Fm-3m), fcc Cu (space group Fm-3m) and O₂ molecules.", "Magnetism: antiferromagnetic, with no net moment. Spins are opposed in all of the Cu–Cu pairs at 3.27 Å and in all at 3.80 Å. The spins form alternating (110) layers, 2.5 Å apart. The pairs that O bridges at over 140° are Cu–O–Cu at 3.80 Å (180°), all opposed. The moments within atomic spheres, whose radii are about 0.4 of each atom's shortest bond and so grow with it, are Cu ±0.56, O2 ±0.08 μB.", "This is the lowest state found from seven collinear starts. On the structure relaxed from parallel spins, rougher runs with fewer k-points give the states these energies in meV per Cu, by the share of Cu–Cu pairs that are opposed: this order (all at 3.27 Å, all at 3.82 Å and half at 6.60 Å), −170; half at 3.27 Å, all at 3.82 Å and half at 6.60 Å, −166; none at 3.27 Å, all at 3.82 Å and half at 6.60 Å, −161; no moments, −16.7; parallel (0.1 μB on Cu), 0. With each relaxed and with the full k-points, this state lies 155 meV per Cu below parallel spins. The list leaves out further states, from −1.7 up. In the list, the states at −16.7 and 0 are metals.", "Band gap (LAK): 1.55 eV, indirect. The least direct gap is 1.74 eV. That is in the zone of the magnetic cell, which is twice as large as the crystal's primitive cell and folds its bands."]}, "run_times": {"this_calculation": ["VASP, LAK single point, 9 runs (light settings): from 55 s (6 atoms, 240 k-points) to 6.4 min (12 atoms, 120 k-points, spin-polarised) on 4 vCPUs, summing to 29 min.", "VASP, LAK single point, 3 runs (spin-polarised): from 1.7 min (6 atoms, 576 k-points) to 7.5 min (24 atoms, 60 k-points, light settings) on 16 vCPUs, summing to 12 min.", "The learned potential PET-OMat, finite-difference Hessian to precondition DFT's relaxation, 3 runs: from 9 s (6 atoms) to 12 s (12 atoms) on 4 vCPUs (AMD EPYC), summing to 30 s.", "VASP, LAK relaxation, 3 runs (spin-polarised, 3 steps): from 2.8 min (6 atoms, 243 k-points) to 3.8 min (12 atoms, 32 k-points) on 16 vCPUs, summing to 9.7 min.", "VASP, LAK single point with band energies (12 atoms, 135 k-points, bands at 179 k-points, spin-polarised): 7.4 min on 16 vCPUs (AMD EPYC).", "Together these used 9.7 vCPU-hours."]}}